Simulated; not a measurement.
{"formula": "SrCu5Ga2", "space_group": "Immm", "property": "Bader charges", "method": {"name": "r²SCAN, with Bader's analysis of the density", "program": "our DFT code", "known_error": "In our tests on over 100 crystals, our DFT code's and VASP's mean charges of an element differed by 0.01 e in the median, and by about 0.3 e at most, in perchlorates, where our DFT code's match a calculation with all the electrons."}, "notes": ["Sites are numbered by element in the order of the structure's list, and are given only where an element's atoms differ by 0.05 e or more.", "A Bader charge is not an oxidation state: in a salt it's usually smaller, and in an alloy it also counts how the atoms share the space.", "Our own script averages the atoms' charges, and gives any maximum of the density on a bond between two like atoms of a non-metal or metalloid to those atoms.", "Electrons between the atoms, as in an electride, count as an atom's unless the density has a maximum there."], "values": {"mean_charges_e": {"Sr": 1.35, "Cu": -0.23, "Ga": -0.09}, "charges_of_unlike_sites_e": {"Cu1": -0.18, "Cu2": -0.25}, "mean_basin_volumes_Å3": {"Sr": 17.9, "Cu": 15.5, "Ga": 17.2}}, "structure": {"cell": {"a": 3.934, "b": 6.747, "c": 9.783}, "sites": [["Sr", "2a", 0, 0, 0], ["Cu", "2d", 0.5, 0, 0.5], ["Cu", "8l", 0, 0.1784, 0.3663], ["Ga", "4j", 0.5, 0, 0.2537]], "relaxed_in": "r²SCAN", "starting_structure": "a calculated one from the Alexandria database"}, "ground_state": {"method": "r²SCAN", "program": "our DFT code", "energy_above_hull_meV_per_atom": 128, "magnetic_order": "none"}, "run_times": {"this_property": ["Our DFT code, r²SCAN single point with Bader charges (8 atoms, 675 k-points): 44 s on 4 vCPUs (Intel Xeon)."]}}